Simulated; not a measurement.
{"formula": "NiPdF6", "space_group": "R-3", "property": "effective masses", "method": {"name": "r²SCAN+U without spin–orbit coupling or phonons, as the bare bands' conductivity masses, averaged over each edge's carriers at 300 K", "program": "The DFT code and BoltzTraP2 26.3.1"}, "notes": ["A carrier's mass is the harmonic mean over directions.", "The distance to the next band is the least at one k-point, among the states within 0.1 eV of the edge.", "A density-of-states mass is that of one band with both spins which would hold as many carriers.", "The moments are held in their order, which a real crystal may have lost at 300 K. Another order, even of nearly the same energy, can halve or double a heavy mass.", "These masses can depend strongly on the U, and with the same U two codes differed by a quarter in one of our tests. Real carriers in such a crystal may hop as small polarons, which are left out.", "Coordinates of k are in the reciprocal axes of the conventional cell.", "The remaining notes are on the crystal's structure and ground state.", "In our tests on five chlorides and bromides, the gap in r²SCAN with a U was up to 1.5 eV too narrow. We have tested no fluoride, whose gap may be several eV too narrow.", "r²SCAN+U can choose the wrong magnetic order, or give one to a crystal that really has none."], "caution": "Some of these results are doubtful; see the notes after them.", "values": {"electron_mass_mₑ": 3.9, "electron_masses_by_direction_mₑ": {"in the ab plane": 5.5, "along c": 2.5}, "electron_density_of_states_mass_mₑ": 8.3, "effective_density_of_conduction_states_at_300_K_per_cm3": 6e+20, "conduction_bottom_at": "near k = (0.07, 0.33, 0.93)", "distance_to_the_next_conduction_band_of_its_spin_eV": 0.1, "distance_to_the_conduction_bottom_of_the_other_spin_eV": 0.07, "hole_mass_mₑ": 4.8, "hole_masses_by_direction_mₑ": {"in the ab plane": 5.6, "along c": 3.8}, "hole_density_of_states_mass_mₑ": 8.5, "effective_density_of_valence_states_at_300_K_per_cm3": 6.2e+20, "valence_top_at": "zone-boundary point k = (0, 0.5, 1)", "distance_to_the_next_valence_band_of_its_spin_eV": 0.0, "distance_to_the_valence_top_of_the_other_spin_eV": 0.02}, "structure": {"cell": {"a": 4.897, "c": 13.542}, "sites": [["Ni", "3a", 0, 0, 0], ["Pd", "3b", 0, 0, 0.5], ["F", "18f", -0.0077, 0.3449, 0.751]], "relaxed_in": "r²SCAN+U (U = 2.4 eV on Ni)", "starting_structure": "a calculated one from the Materials Cloud three-dimensional crystals database, as copied in the data set Massive Atomic Diversity"}, "ground_state": {"method": "r²SCAN+U", "program": "dft", "energy_above_hull_meV_per_atom": 0, "magnetic_order": "ferromagnetic"}, "notes_on_the_results": {"notes": ["The conduction band comes within 0.02 eV of its bottom at the zone-boundary point k = (0, 0.5, 1) too.", "HSE06 puts the conduction bottom at zone-boundary point k = (0, 0.5, 1), so the electrons' masses may differ from these."], "on_the_method": {"known_error": "We have no test on magnets or on bands as narrow as its electrons' and holes', whose masses depend strongly on the functional and the U, and whose real carriers often hop as small polarons."}}, "run_times": {"this_property": ["r²SCAN+U single point with band energies, 5 runs (8 atoms, 8×8×8 k-mesh, spin-polarised): from 12 s (bands at 114 k-points) to 17 s (bands at 320 k-points) on 16 vCPUs (AMD EPYC), summing to 75 s.", "r²SCAN+U single point with band energies (8 atoms, 8×8×8 k-mesh, bands at 1 k-point, spin-polarised): 52 s on 4 vCPUs (Intel Xeon).", "BoltzTraP2, band interpolation and Boltzmann transport (8 atoms, 12 bands, 636 irreducible k-points): 15 s on 4 vCPUs (Intel Xeon).", "Together these used 24 vCPU-minutes."]}}